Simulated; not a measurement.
{"formula": "CdWSbO6", "space_group": "P4_2nm", "property": "orbital make-up of the electronic states", "method": {"name": "r²SCAN+U (U = 3 eV on W), with Löwdin's projections of the states", "program": "our DFT code", "known_error": "In our tests on eleven compounds of Cr to Ni, VASP's U, which acts on other orbitals than our DFT code's, gave the d states 1 to 9 points more of the valence edge, in one made the lowest empty state another band's, and moved the d states' centre up by up to 0.4 eV and the anion's p down by up to 0.6 in the five where those were compared, while another choice of orbitals often changes a share by 10 to 60% of itself."}, "notes": ["Our DFT code projects the states on free atoms' orbitals, made orthogonal by Löwdin's method, and our own script averages over energy, so counts and shares are approximate.", "A shell's centre is the mean energy of the middle 80% of its filled states, over all its element's atoms, and its marks are the means around their 10% and 90% points. Its count includes its share of the bonds, so a formally empty shell has one too.", "What a shell has below the lowest energy that is counted, as in the 2s bands of N, O and F, is left out, so its count can be short.", "In our tests against measurement (in arXiv:1505.05245 and arXiv:2007.11150), r²SCAN put the d states of Zn and Cd 1.6 to 3.2 eV too high.", "Energies are from the valence-band top, and states are counted down to −12 eV, or −17 for Cd 4d and Sb 5s. A shell may have gaps between its marks, so its centre is a mean and needn't be a level. Weight in a distant band can pull a mark far out, and the centre too.", "The U lowers the filled states of the shell that it acts on and raises the empty ones, so these figures depend on its size.", "The shares of the highest filled and the lowest empty state are means over any states that are degenerate with them. Those within 0.3 eV can differ, since a flatter band nearby can outweigh that state.", "The rest of the states lies in shells that aren't named, such as most elements' outer s, or in no orbital, as between the atoms. Most metals' empty p shells aren't projected on, so their neighbours' counts and shares take in part of that weight.", "These states are calculated without spin–orbit coupling, which would split Sb 5p and W 5d.", "The remaining notes are on the crystal's structure and ground state.", "The gap in r²SCAN+U may be too narrow, but a U on Mo or W can also open a gap in a crystal that is really a metal.", "The magnetic orders were compared without spin–orbit coupling, which is strong on W, and can change which is lowest.", "r²SCAN+U can choose the wrong magnetic order, or give one to a crystal that really has none.", "A U can give moments to a compound with one d electron that really has none, as it does the metal SrVO₃, and VO₂, whose ions really pair."], "caution": "The crystal's structure or ground state is in some doubt; see the notes after the results.", "values": {"filled_shells": {"Cd 4d": {"electrons_per_atom": 9.9, "centre_eV": -7.01, "lower_mark_eV": -7.8, "upper_mark_eV": -4.5}, "W 5d": {"electrons_per_atom": 3.2, "centre_eV": -4.53, "lower_mark_eV": -7.5, "upper_mark_eV": -0.4}, "Sb 5s": {"electrons_per_atom": 0.7, "centre_eV": -9.33, "lower_mark_eV": -10.0, "upper_mark_eV": -4.7}, "Sb 5p": {"electrons_per_atom": 1.0, "centre_eV": -6.09, "lower_mark_eV": -7.8, "upper_mark_eV": -3.4}, "O 2p": {"electrons_per_atom": 5.0, "centre_eV": -3.83, "lower_mark_eV": -7.2, "upper_mark_eV": -1.7}}, "shares_within_0.3_eV_of_the_valence_band_top_percent": {"W 5d": 49, "O 2p": 39, "Sb 5s": 3, "Cd 4d": 2, "Sb 5p": 2, "the rest": 5}, "shares_within_0.3_eV_of_the_conduction_band_bottom_percent": {"W 5d": 35, "Sb 5s": 29, "O 2p": 18, "the rest": 16}, "shares_of_the_highest_filled_state_percent": {"W 5d": 45, "O 2p": 44, "Cd 4d": 3, "Sb 5s": 2, "Sb 5p": 2, "the rest": 4}, "shares_of_the_lowest_empty_state_percent": {"W 5d": 37, "Sb 5s": 30, "O 2p": 15, "the rest": 17}}, "structure": {"cell": {"a": 4.757, "c": 9.688}, "sites": [["Cd", "2a", 0, 0, 0], ["W", "2a", 0, 0, 0.3355], ["Sb", "2a", 0, 0, 0.666], ["O", "4c", 0.1779, 0.1779, 0.497], ["O", "4c", 0.2102, 0.2102, 0.1809], ["O", "4c", 0.2166, 0.2166, 0.8125]], "relaxed_in": "r²SCAN+U (U = 3 eV on W)", "starting_structure": "a calculated one from the Alexandria database"}, "ground_state": {"method": "r²SCAN+U", "program": "our DFT code", "energy_above_hull_meV_per_atom": 96, "magnetic_order": "antiferromagnetic"}, "notes_on_the_results": {"notes": ["The remaining notes are on the crystal's structure and ground state.", "The electrons with a U may settle in several states, and this is the lowest that a search found in this cell."]}, "run_times": {"this_property": ["Our DFT code, r²SCAN+U single point with density of states (18 atoms, 108 k-points, 864-point k-mesh for the density of states, spin-polarised): 2.8 min on 16 vCPUs (Intel Xeon)."]}}